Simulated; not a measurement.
{"title": "SiH₂Cl₂(g) → SiH₂Cl* + Cl*, at the two atoms of one dimer (bare Si and bare Si) on otherwise Br-covered Si(001)-2×1", "sort": "dissociative adsorption", "process": "epitaxy on Si from the vapour, or its doping, pretreatment or contamination", "equation": "SiH₂Cl₂(g) → SiH₂Cl* + Cl*", "surface": "Br-covered Si(001)-2×1: rows of dimers, eight to a cell. Each dangling bond bears Br, except at the reacting site. The site is the two atoms of one dimer (Si and Si), which are bare. What it costs to uncover a site isn't counted. In the equation, * marks a group on the surface.", "molecules": ["dichlorosilane"], "series": [{"series": "dissociative adsorption, as the cover of the other sites changes (reaction: SiH₂Cl₂(g) → SiH₂Cl* + Cl*; crystal: Si; face: (001)-2×1; at the two atoms of one dimer (bare Si and bare Si))", "what_changes": "the cover of the other sites", "here": "Br"}, {"series": "dissociative adsorption, as the reaction changes (crystal: Si; face: (001)-2×1; cover of the other sites: Br; at the two atoms of one dimer (bare Si and bare Si))", "what_changes": "the reaction", "here": "SiH₂Cl₂(g) → SiH₂Cl* + Cl*"}], "method": {"slab": "The slab has 7 atomic layers, and was built at the bulk's r²SCAN+rVV10 lattice constants. Its lowest two layers are held, as is the underside's ending of H. The top's reconstruction and cover were chosen, and weren't tested against others. For this record DFT relaxed all but the 64 held atoms of the slab's 158 (Si₁₁₂H₃₂Br₁₄), in a periodic cell of 15.37 by 15.37 Å at 90° (2.36 nm²) that is 27.5 Å high.", "dft": "Plane-wave PAW DFT in our DFT code, with a cutoff of 510 eV (around which the plane waves fade out), the single k-point (0.25, 0.25), Gaussian smearing of 0.02 eV and a dipole correction. Each gas is one molecule in a box, at the same cutoff. Structures were converged on r²SCAN+rVV10's own forces, to 0.03 eV/Å unless a doubt says otherwise, by our optimiser, in which a learned potential only chooses the next point. Each energy is then a single point with a search for lower electronic states, magnetic ones included. The values in HSE06-D3(BJ), rev-vdW-DF2 and RPBE are such single points on r²SCAN+rVV10's structures, and not those methods' own minima or saddles. RPBE has no dispersion term, so can put a state that dispersion binds, as it does a large adsorbed molecule, far too high.", "search": "Paths were searched with the potential PET-MAD (PET-MAD-S 1.6, learned from r²SCAN without spin), with D3(BJ) added. From 2 choices of reacting atoms it relaxed 106 poses with the bonds half made, tried to climb from 16 of them to saddles, and drove the bonds from 10 other starts, and found 8 paths, repeats included. 3 of the lowest paths were then tried in DFT. The record gives one that runs downhill from the gas if there is one, and otherwise the lowest, preferring those without side reactions. Each saddle has a negative curvature in DFT, and was followed down on both sides. A lower path, or another reaction altogether, may exist. Any barrier between the gas and the path's start wasn't searched for in DFT.", "clusters": "A value “on a cluster” is the slab's in HSE06-D3(BJ), plus the named method's less HSE06-D3(BJ)'s on H14Cl2Si10, which is cut from each structure around the reacting atoms, with H on its 12 cut bonds. A gas is its own cluster. Those runs are our DFT code's, all-electron and scalar-relativistic, with the functionals in x2c-TZVPPall with added diffuse functions, and with no counterpoise correction. CCSD(T) is on restricted Hartree–Fock orbitals, with a frozen core and frozen natural orbitals, in x2c-TZVPPall, and MP2 adds the step to x2c-QZVPPall with diffuse functions, without extrapolating. Whatever the cluster leaves out, such as most of a molecule's binding by dispersion, stays the hybrid's. As a test of the cut, the change from r²SCAN+rVV10 to HSE06-D3(BJ) in the barrier differs by 0.00 eV between cluster and slab, or 2% of that value.", "zero_point_terms": "They are harmonic, from the vibrations of 11 atoms at and around the reacting bonds, with all the others held. Each is for r²SCAN+rVV10's own states, and needn't suit a method whose value is between others.", "warnings": "The optimiser's points go through the program's interface for dynamics, which can warn of a trajectory's energy whenever the search jumps to an unrelated structure. A real change of electronic state at a given structure shows against its single point, and is then listed as a doubt."}, "known_errors": ["This sort of step missed our check against measurements. Against 3 measured activation energies of hydrides' and HCl's sticking on Si(001) and Ge(001), with zero-point terms added and the lowest of our mechanisms for each, r²SCAN+rVV10 was off by 0.33 eV on average (98% of their mean size), and too low in each. On the same structures the error was 0.26 eV (77%) in HSE06-D3(BJ), 0.21 eV (62%) in rev-vdW-DF2, 0.19 eV (57%) in RPBE. An apparent activation energy of sticking is only a rough measure of the saddle's energy from the gas.", "In 94 random steps of this kind, a second search with two to four times the tries found a path more than 0.1 eV lower, or one with no barrier, in 6, where barriers averaged 1.0 eV. Six slower ones hadn't ended, and neither search can find a mechanism that wasn't among its routes.", "On our structures, mostly of non-metals, VASP's single points repeated 133 of r²SCAN+rVV10's barriers to 0.008 eV on average (1% of their mean size), and 159 reaction energies to 0.012 eV (1%). A finer k-mesh moved such values by under 0.01 eV on average (under 1%), and by 0.17 eV at most.", "Energies are electronic ones, extrapolated to no smearing, with no zero-point, thermal or entropy terms and no spin–orbit coupling. They hold for this slab and coverage, and the slab's size wasn't varied for this case."], "reacting_bonds": {"site_and_mechanism": "SiH₂Cl goes to a surface Si atom and Cl to the other", "bonds_to_form": ["Si159–Si12", "Cl160–Si11"], "bonds_to_break": ["Si159–Cl160"]}, "outcome": "One saddle was found on the path.", "values": [{"quantity": "barrier", "definition": "The energy of the saddle less that of the path's start.", "eV": {"r²SCAN+rVV10": 0.15, "CCSD(T) on a cluster": 0.26, "HSE06-D3(BJ)": 0.17, "rev-vdW-DF2": 0.18, "RPBE": 0.18, "ωB97M-V on a cluster": 0.28}, "agreement": "The slab's 3 methods with dispersion span 0.03 eV, or 20% of r²SCAN+rVV10's value.", "zero_point_term_to_add_eV": {"r²SCAN+rVV10": -0.02}}, {"quantity": "saddle's energy from the gas", "definition": "The energy of the saddle less that of the reactants apart. It's negative where the saddle lies below the gas's level.", "eV": {"r²SCAN+rVV10": -0.5, "CCSD(T) on a cluster": -0.44, "HSE06-D3(BJ)": -0.7, "rev-vdW-DF2": -0.46, "RPBE": 0.35, "ωB97M-V on a cluster": -0.55}, "agreement": "The slab's 3 methods with dispersion agree on the sign, and span 0.24 eV, or 48% of r²SCAN+rVV10's value. RPBE, without dispersion, has the opposite sign to r²SCAN+rVV10.", "zero_point_term_to_add_eV": {"r²SCAN+rVV10": 0.0}}, {"quantity": "reverse barrier", "definition": "The energy of the saddle less that of the path's end.", "eV": {"r²SCAN+rVV10": 1.69, "CCSD(T) on a cluster": 1.81, "HSE06-D3(BJ)": 1.69, "rev-vdW-DF2": 1.52, "RPBE": 1.37, "ωB97M-V on a cluster": 1.73}, "agreement": "The slab's 3 methods with dispersion span 0.17 eV, or 10% of r²SCAN+rVV10's value.", "zero_point_term_to_add_eV": {"r²SCAN+rVV10": -0.04}}, {"quantity": "largest rise", "definition": "Each method's own largest rise from one state to a later one, between the reactants and the products, among the states that it calculated. In r²SCAN+rVV10 it's from the path's start to the saddle.", "eV": {"r²SCAN+rVV10": 0.15, "CCSD(T) on a cluster": 0.26, "HSE06-D3(BJ)": 0.17, "rev-vdW-DF2": 0.18, "RPBE": 0.35, "ωB97M-V on a cluster": 0.28}, "agreement": "The slab's 3 methods with dispersion span 0.03 eV, or 20% of r²SCAN+rVV10's value.", "zero_point_term_to_add_eV": {"r²SCAN+rVV10": -0.02}}, {"quantity": "adsorption energy", "definition": "The energy of the path's start less that of the reactants apart. It's negative where the gas binds. In that state Si11–Cl160 formed already, though none of the step's bonds has parted. Only places near the reacting sites were searched.", "eV": {"r²SCAN+rVV10": -0.65, "CCSD(T) on a cluster": -0.7, "HSE06-D3(BJ)": -0.86, "rev-vdW-DF2": -0.64, "RPBE": 0.17, "ωB97M-V on a cluster": -0.83}, "agreement": "The slab's 3 methods with dispersion agree on the sign, and span 0.22 eV, or 34% of r²SCAN+rVV10's value. RPBE, without dispersion, has the opposite sign to r²SCAN+rVV10.", "zero_point_term_to_add_eV": {"r²SCAN+rVV10": 0.02}}, {"quantity": "reaction energy", "definition": "The energy of the path's end less that of the reactants apart. It's negative where the step releases energy. The product is the minimum in which this path ends, and may not be the lowest.", "eV": {"r²SCAN+rVV10": -2.19, "CCSD(T) on a cluster": -2.24, "HSE06-D3(BJ)": -2.39, "rev-vdW-DF2": -1.98, "RPBE": -1.03, "ωB97M-V on a cluster": -2.28}, "agreement": "The slab's 3 methods with dispersion agree on the sign, and span 0.41 eV, or 19% of r²SCAN+rVV10's value. RPBE, without dispersion, has the same sign as r²SCAN+rVV10.", "zero_point_term_to_add_eV": {"r²SCAN+rVV10": 0.04}}], "rate_constants": {"about": "log₁₀ of rates in s⁻¹ over one saddle at one site, by harmonic transition-state theory. Each takes its method's energies, and r²SCAN+rVV10's quantum vibrations of the atoms that the zero-point terms cover, with those under 50 cm⁻¹ raised to that. The spread is that of the methods with dispersion. It isn't the whole error, since tunnelling, other paths, anharmonic motion and the other atoms' entropy are left out. None is given where a barrier is too low for the theory, or from a molecule that the method binds by under 3kT. They haven't been checked against measurements, and aren't rates of growth or etching.", "tables": [{"of": "From the gas over the saddle. It's for a free site and an ideal gas at 1 Torr, and holds while adsorbed molecules mostly desorb again. None is given where they would mostly fill the site.", "rates": [{"celsius": 400, "log10_per_second": {"r²SCAN+rVV10": 4.3, "CCSD(T) on a cluster": 3.8, "HSE06-D3(BJ)": null, "rev-vdW-DF2": 4.0, "RPBE": -2.1, "ωB97M-V on a cluster": null}}, {"celsius": 600, "log10_per_second": {"r²SCAN+rVV10": 3.6, "CCSD(T) on a cluster": 3.3, "HSE06-D3(BJ)": null, "rev-vdW-DF2": 3.4, "RPBE": -1.3, "ωB97M-V on a cluster": 3.9}}, {"celsius": 800, "log10_per_second": {"r²SCAN+rVV10": 3.3, "CCSD(T) on a cluster": 3.0, "HSE06-D3(BJ)": 4.2, "rev-vdW-DF2": 3.1, "RPBE": -0.7, "ωB97M-V on a cluster": 3.5}, "spread_in_decades": 1.2}, {"celsius": 1000, "log10_per_second": {"r²SCAN+rVV10": 3.0, "CCSD(T) on a cluster": 2.8, "HSE06-D3(BJ)": 3.8, "rev-vdW-DF2": 2.9, "RPBE": -0.3, "ωB97M-V on a cluster": 3.2}, "spread_in_decades": 1.0}]}, {"of": "From the path's start over the saddle. The molecule can desorb instead, so this doesn't rank gases by how readily they react.", "rates": [{"celsius": 400, "log10_per_second": {"r²SCAN+rVV10": 11.4, "CCSD(T) on a cluster": 10.5, "HSE06-D3(BJ)": 11.3, "rev-vdW-DF2": 11.2, "RPBE": null, "ωB97M-V on a cluster": 10.4}, "spread_in_decades": 1.0}, {"celsius": 600, "log10_per_second": {"r²SCAN+rVV10": 11.6, "CCSD(T) on a cluster": 11.0, "HSE06-D3(BJ)": 11.5, "rev-vdW-DF2": 11.5, "RPBE": null, "ωB97M-V on a cluster": 10.9}, "spread_in_decades": 0.7}, {"celsius": 800, "log10_per_second": {"r²SCAN+rVV10": 11.8, "CCSD(T) on a cluster": 11.2, "HSE06-D3(BJ)": 11.7, "rev-vdW-DF2": 11.7, "RPBE": null, "ωB97M-V on a cluster": 11.2}, "spread_in_decades": 0.6}, {"celsius": 1000, "log10_per_second": {"r²SCAN+rVV10": 11.9, "CCSD(T) on a cluster": 11.4, "HSE06-D3(BJ)": 11.8, "rev-vdW-DF2": 11.8, "RPBE": null, "ωB97M-V on a cluster": 11.4}, "spread_in_decades": 0.5}]}, {"of": "Backwards from the path's end over the saddle.", "rates": [{"celsius": 400, "log10_per_second": {"r²SCAN+rVV10": 0.5, "CCSD(T) on a cluster": -0.4, "HSE06-D3(BJ)": 0.4, "rev-vdW-DF2": 1.7, "RPBE": 2.8, "ωB97M-V on a cluster": 0.1}, "spread_in_decades": 2.1}, {"celsius": 600, "log10_per_second": {"r²SCAN+rVV10": 3.4, "CCSD(T) on a cluster": 2.7, "HSE06-D3(BJ)": 3.3, "rev-vdW-DF2": 4.3, "RPBE": 5.2, "ωB97M-V on a cluster": 3.1}, "spread_in_decades": 1.6}, {"celsius": 800, "log10_per_second": {"r²SCAN+rVV10": 5.2, "CCSD(T) on a cluster": 4.6, "HSE06-D3(BJ)": 5.1, "rev-vdW-DF2": 6.0, "RPBE": 6.6, "ωB97M-V on a cluster": 5.0}, "spread_in_decades": 1.4}, {"celsius": 1000, "log10_per_second": {"r²SCAN+rVV10": 6.4, "CCSD(T) on a cluster": 5.9, "HSE06-D3(BJ)": 6.4, "rev-vdW-DF2": 7.1, "RPBE": 7.6, "ωB97M-V on a cluster": 6.2}, "spread_in_decades": 1.2}]}]}, "notes": ["HSE06-D3(BJ)'s values, and those on a cluster that build on them, are less sure, since the program warned of the surface before the step and the saddle (dispersion reference change)."], "states": {"about": "All of these are r²SCAN+rVV10's, unless a key names another method. An atom's number is its place in the cell, and a bonded neighbour is any atom within about 1.3 times the sum of the covalent radii, which at a saddle can be a mere contact. Energies count from the surface before the step, with any arriving gas far away. An imaginary wavenumber is from DFT's curvature along a direction that the optimiser's model gave, so its size is a lower limit. Stiff vibrations are the harmonic ones above 1300 cm⁻¹, of the atoms around the reacting bonds alone. Bader's charges are left out where their basins were doubtful, and on a slab with covalent bonds between like atoms, where their signs can mislead. Löwdin's are on another scale, and are too positive by the electrons that their orbitals miss, as their mean shows. A slab's gap and edges are those of the whole thin slab at its k-points, surface states and underside included, so they aren't the material's own. Those points omit Γ, so they can overstate even the slab's gap, and serve only to compare states. Where a molecule has no bound empty level, its LUMO is a state of its box. The dipole is the whole cell's, and is positive where its positive end is on top.", "in_order": [{"state": "the surface before the step", "is": "a minimum", "bonded_neighbours_Å": {"Si11": "Si12 2.30, Si27 2.38, Si23 2.38", "Si12": "Si11 2.30, Si28 2.33, Si24 2.33"}, "loewdin_charges_e": {"Si11": -0.08, "Si12": 0.25, "mean of all atoms": 0.04}, "gap_eV": {"r²SCAN+rVV10": 1.17, "HSE06-D3(BJ)": 1.57}, "band_edges_from_the_vacuum_eV": {"r²SCAN+rVV10": {"highest_filled": -5.88, "lowest_empty": -4.71}, "HSE06-D3(BJ)": {"highest_filled": -6.12, "lowest_empty": -4.55}}, "dipole_e_Å": -0.86}, {"state": "the arriving gas", "is": "a molecule of SiH₂Cl₂", "lengths_Å": {"Si159–Cl160": 2.04}, "stiff_vibrations_per_cm": [2268, 2280], "bonded_neighbours_Å": {"Si159": "H162 1.47, H163 1.47, Cl160 2.04, Cl161 2.04", "Cl160": "Si159 2.04"}, "loewdin_charges_e": {"Si159": 0.97, "Cl160": -0.24, "mean of all atoms": 0.07}, "homo_lumo_gap_eV": {"r²SCAN+rVV10": 7.38, "HSE06-D3(BJ)": 8.03}}, {"state": "the path's start", "is": "a minimum", "energy_eV": -0.65, "lengths_Å": {"Si159–Si12": 3.47, "Cl160–Si11": 2.39, "Si159–Cl160": 2.14}, "stiff_vibrations_per_cm": [2286, 2329], "bonded_neighbours_Å": {"Si11": "Si23 2.35, Si27 2.35, Si12 2.38, Cl160 2.39", "Si12": "Si11 2.38, Si28 2.38, Si24 2.38", "Si159": "H163 1.47, H162 1.47, Cl161 2.03, Cl160 2.14", "Cl160": "Si159 2.14, Si11 2.39"}, "loewdin_charges_e": {"Si11": 0.28, "Si12": -0.2, "Si159": 0.92, "Cl160": -0.06, "mean of all atoms": 0.04}, "gap_eV": {"r²SCAN+rVV10": 1.51, "HSE06-D3(BJ)": 1.92}, "dipole_e_Å": -0.58}, {"state": "the saddle", "is": "a saddle", "energy_eV": -0.5, "lengths_Å": {"Si159–Si12": 2.76, "Cl160–Si11": 2.21, "Si159–Cl160": 2.33}, "angles_deg": {"Cl160–Si159–Si12": 81, "Si159–Cl160–Si11": 101}, "imaginary_wavenumber_per_cm": 96, "stiff_vibrations_per_cm": [2247, 2304], "bonded_neighbours_Å": {"Si11": "Cl160 2.21, Si23 2.34, Si27 2.34, Si12 2.36", "Si12": "Si11 2.36, Si28 2.38, Si24 2.38, Si159 2.76", "Si159": "H162 1.47, H163 1.47, Cl161 2.11, Cl160 2.33, Si12 2.76", "Cl160": "Si11 2.21, Si159 2.33"}, "loewdin_charges_e": {"Si11": 0.3, "Si12": -0.13, "Si159": 0.78, "Cl160": -0.05, "mean of all atoms": 0.04}, "gap_eV": {"r²SCAN+rVV10": 1.7, "HSE06-D3(BJ)": 2.13}, "dipole_e_Å": -0.97}, {"state": "the path's end", "is": "a minimum", "energy_eV": -2.19, "lengths_Å": {"Si159–Si12": 2.37, "Cl160–Si11": 2.06, "Si159–Cl160": 4.33}, "stiff_vibrations_per_cm": [2249, 2267], "bonded_neighbours_Å": {"Si11": "Cl160 2.06, Si27 2.36, Si23 2.36, Si12 2.42", "Si12": "Si24 2.37, Si28 2.37, Si159 2.37, Si11 2.42", "Si159": "H163 1.48, H162 1.48, Cl161 2.05, Si12 2.37", "Cl160": "Si11 2.06"}, "loewdin_charges_e": {"Si11": 0.4, "Si12": -0.03, "Si159": 0.65, "Cl160": -0.2, "mean of all atoms": 0.04}, "gap_eV": {"r²SCAN+rVV10": 1.84, "HSE06-D3(BJ)": 2.31}, "dipole_e_Å": -0.92}]}, "structures": {"about": "Positions in Å of the reacting groups and the atoms that hold them, with the vacuum along +z. The slab is periodic in its plane, so two bonded atoms may be printed a cell apart. The minima and saddles are r²SCAN+rVV10's.", "the path's start": "Si11 8.67 7.69 14.75; Si12 10.99 7.69 15.27; Si23 7.80 5.75 13.74; Si24 11.41 5.86 13.79; Si27 7.80 9.62 13.74; Si28 11.42 9.51 13.79; Si159 9.25 7.69 18.27; Cl160 7.60 7.69 16.89; Cl161 8.29 7.69 20.06; H162 9.96 6.42 18.07; H163 9.96 8.96 18.07", "the saddle": "Si11 8.54 7.69 14.79; Si12 10.87 7.69 15.18; Si23 7.78 5.74 13.75; Si24 11.43 5.83 13.81; Si27 7.78 9.64 13.75; Si28 11.43 9.55 13.81; Si159 10.21 7.69 17.86; Cl160 8.07 7.68 16.95; Cl161 9.26 7.69 19.74; H162 10.88 6.39 17.93; H163 10.86 9.01 17.92", "the path's end": "Si11 8.41 7.69 14.99; Si12 10.83 7.68 15.07; Si23 7.79 5.77 13.75; Si24 11.42 5.78 13.79; Si27 7.79 9.60 13.75; Si28 11.43 9.59 13.79; Si159 11.86 7.64 17.20; Cl160 7.55 7.69 16.86; Cl161 10.51 7.49 18.73; H162 12.75 6.46 17.25; H163 12.65 8.87 17.38"}, "run_times": ["relaxations with the learned potential PET-MAD and D3(BJ) (158 atoms): 796 s on 8 vCPUs (AMD EPYC).", "search for the step's paths with the learned potential PET-MAD and D3(BJ) (163 atoms): 1,340 s on 16 vCPUs (Intel Xeon).", "r²SCAN+rVV10 relaxation in our DFT code, with the learned potential PET-MAD choosing the steps, 4 runs (158 to 163 atoms): 87 to 102 s each on 16 vCPUs (AMD EPYC).", "r²SCAN+rVV10 single point in our DFT code, with a search for lower electronic states, 7 runs (158 to 163 atoms): 144 to 299 s each on 16 vCPUs (AMD EPYC, Intel Xeon).", "r²SCAN+rVV10 relaxation of a molecule in our DFT code, with the learned potential PET-MAD choosing the steps (5 atoms): 17 s on 8 vCPUs (AMD EPYC).", "r²SCAN+rVV10 single point of a molecule in our DFT code, with a search for lower electronic states (5 atoms): 21 s on 8 vCPUs (AMD EPYC).", "r²SCAN+rVV10 search for saddles and their ends in our DFT code, with the learned potential PET-MAD choosing the steps (163 atoms): 1,110 s on 16 vCPUs (AMD EPYC).", "rev-vdW-DF2 single point of a molecule in our DFT code, with a search for lower electronic states (5 atoms): 11 s on 8 vCPUs (AMD EPYC).", "RPBE single point of a molecule in our DFT code, with a search for lower electronic states (5 atoms): 7 s on 8 vCPUs (AMD EPYC).", "HSE06-D3(BJ) single point of a molecule in our DFT code, with a search for lower electronic states (5 atoms): 16 s on 8 vCPUs (AMD EPYC).", "rev-vdW-DF2 single point in our DFT code, with a search for lower electronic states (158 atoms): 86 s on 16 vCPUs (AMD EPYC).", "RPBE single point in our DFT code, with a search for lower electronic states (158 atoms): 69 s on 16 vCPUs (AMD EPYC).", "HSE06-D3(BJ) single point in our DFT code, with a search for lower electronic states (158 atoms): 24 s on one H200.", "rev-vdW-DF2 single points on 3 structures in our DFT code, with a search for lower electronic states (163 atoms): 326 s on 16 vCPUs (AMD EPYC).", "RPBE single points on 3 structures in our DFT code, with a search for lower electronic states (163 atoms): 265 s on 16 vCPUs (AMD EPYC).", "HSE06-D3(BJ) single points on 3 structures in our DFT code, with a search for lower electronic states (163 atoms): 77 s on one H200.", "r²SCAN+rVV10 force constants by finite differences in our DFT code, 4 runs (158 to 163 atoms): 563 to 1,106 s each on 16 vCPUs (AMD EPYC).", "r²SCAN+rVV10 force constants by finite differences in our DFT code (5 atoms): 58 s on 8 vCPUs (AMD EPYC).", "single points of a molecule or a capped cluster in HSE06-D3(BJ), ωB97M-V, r²SCAN+rVV10, in a triple-zeta basis, in our DFT code, 5 runs (5 to 26 atoms): 3 to 57 s each on 8 vCPUs (AMD EPYC).", "CCSD(T) of a molecule or a capped cluster in a triple-zeta basis, with MP2 in a quadruple-zeta one, in our DFT code, 4 runs (21 to 26 atoms): 120 to 274 s each on 32 vCPUs (AMD EPYC, Intel Xeon).", "CCSD(T) of a molecule or a capped cluster in a triple-zeta basis, with MP2 in a quadruple-zeta one, in our DFT code (5 atoms): 5 s on 8 vCPUs (AMD EPYC)."]}